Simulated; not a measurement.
{"formula": "CuNb2O6", "space_group": "P-1", "property": "Bader charges", "method": {"name": "r²SCAN+U (U = 3 eV on Cu), with Bader's analysis of the density", "program": "our DFT code", "known_error": "In our tests on over 100 crystals, our DFT code's and VASP's mean charges of an element differed by 0.01 e in the median, and by about 0.3 e at most, in perchlorates, where our DFT code's match a calculation with all the electrons."}, "notes": ["Sites are numbered by element in the order of the structure's list, and are given only where an element's atoms differ by 0.05 e or more.", "A Bader charge is not an oxidation state: in a salt it's usually smaller, and in an alloy it also counts how the atoms share the space.", "Our own script averages the atoms' charges, and gives any maximum of the density on a bond between two like atoms of a non-metal or metalloid to those atoms.", "The remaining notes are on the crystal's structure and ground state.", "A non-collinear magnetic order, of which none was calculated, may be lower.", "In our tests on ten oxides and oxychlorides of divalent Cu, the gap in r²SCAN with a U missed measured ones by 0.4 eV on average, and was from 1.0 too narrow to 0.4 too wide.", "r²SCAN+U can choose the wrong magnetic order, or give one to a crystal that really has none."], "structure": {"cell": {"a": 3.842, "b": 5.153, "c": 6.546, "alpha": 66.04, "beta": 86.23, "gamma": 71.14}, "sites": [["Cu", "1a", 0, 0, 0], ["Nb", "2i", 0.1721, 0.6358, 0.642], ["O", "2i", 0.0163, 0.974, 0.7082], ["O", "2i", 0.249, 0.3057, 0.898], ["O", "2i", 0.3127, 0.3937, 0.4267]], "relaxed_in": "r²SCAN+U (U = 3 eV on Cu)", "starting_structure": "a calculated one from the Open Quantum Materials Database"}, "values": {"mean_charges_e": {"Cu": 1.31, "Nb": 2.82, "O": -1.16}, "charges_of_unlike_sites_e": {"O1": -1.16, "O2": -1.06, "O3": -1.25}, "mean_basin_volumes_Å3": {"Cu": 10.6, "Nb": 9.5, "O": 13.7}}, "ground_state": {"method": "r²SCAN+U", "program": "our DFT code", "energy_above_hull_meV_per_atom": 31, "magnetic_order": "antiferromagnetic"}, "notes_on_the_results": {"notes": ["The remaining notes are on the crystal's structure and ground state.", "The crystal lies 31 meV per atom above another structure of this formula, a measured one (COD 1006090) in space group P2_1/c."]}, "run_times": {"this_property": ["Our DFT code, r²SCAN+U single point with Bader charges (18 atoms, 175 k-points, spin-polarised): 34 s on 16 vCPUs (AMD EPYC)."]}}